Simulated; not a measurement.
{"formula": "K3Nb2AsSe11", "space_group": "Cc", "property": "the band gap in the modified Becke–Johnson potential, a semilocal stand-in for a hybrid", "method": {"name": "the mBJ potential, starting from the crystal as relaxed in r²SCAN+rVV10", "program": "VASP 6.6.1", "run_in": "mBJ", "in_general": "Tran and Blaha's potential (2009) is made for gaps. It is self-consistent on the ground state's structure and magnetic order, without spin–orbit coupling. In our tests against measured gaps, it erred by 0.2 eV without bias for 29 common s–p semiconductors, where r²SCAN was 0.55 too low. mBJ averaged 0.7 too low for wide-gap insulators, 0.4 for empty d shells and 1.3 for copper(I). Open d shells can be far off. VASP gives the potential and its levels, and our own scripts find the band edges.", "caveats": ["The authors of mBJ fitted its two parameters to the measured band gaps of 23 solids, and this crystal may have been among them."]}, "values": {"band_gap_in_mBJ_in_eV": 1.59, "excess_of_the_least_direct_gap_over_the_band_gap_in_mBJ_in_eV": 0.04}, "structure": {"cell": {"a": 14.928, "b": 12.868, "c": 9.944, "beta": 100.68}, "sites": [["K", "4a", 0, 0.0687, 0], ["K", "4a", 0.1174, 0.4192, 0.7527], ["K", "4a", 0.2453, 0.0758, 0.6643], ["Nb", "4a", 0.1996, 0.2265, 0.2715], ["Nb", "4a", 0.3851, 0.2927, 0.0865], ["As", "4a", 0.4619, 0.1501, 0.8164], ["Se", "4a", 0.0391, 0.1704, 0.6717], ["Se", "4a", 0.0881, 0.3115, 0.0707], ["Se", "4a", 0.1184, 0.3494, 0.4265], ["Se", "4a", 0.127, 0.0751, 0.3305], ["Se", "4a", 0.2031, 0.2017, 0.0107], ["Se", "4a", 0.2995, 0.4658, 0.0251], ["Se", "4a", 0.3088, 0.4064, 0.2503], ["Se", "4a", 0.3334, 0.2465, 0.4824], ["Se", "4a", 0.3695, 0.1548, 0.293], ["Se", "4a", 0.393, 0.3168, 0.8251], ["Se", "4a", 0.3957, 0.0916, 0.0096]], "relaxed_in": "r²SCAN+rVV10", "starting_structure": "a measured one from the Crystallography Open Database"}, "notes_on_the_results": {"notes": ["Band gap in mBJ, by VASP, on the structure that r²SCAN+rVV10 gave: 1.59 eV, indirect, from a point near k = (0.4, 0, 0.38) to a point near k = (0.82, 0, −0.58). At their nearest, the two edges' k-points lie 0.19 Å⁻¹ apart. The least direct gap is 1.63 eV, at a point near k = (0.58, 0.06, 0.39). Here k is in the reciprocal axes of the conventional cell.", "The potential's strength c, which follows from the cell's mean of |∇ρ|/ρ, is 1.27. Becke and Johnson's own potential has c = 1.", "Band gap in r²SCAN+rVV10 itself, by our DFT code in the ground state: 1.42 eV, indirect, from a point near k = (0, 0.6, 0) to a point near k = (0.85, 0, −0.54)."]}, "run_times": {"this_calculation": ["VASP, mBJ ground state and band-edge search (34 atoms, 12 k-points): 65 min on 16 vCPUs (AMD EPYC)."]}}